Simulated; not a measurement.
{"formula": "La2MgBi", "space_group": "P4/mmm", "property": "plasma frequency and Fermi velocity", "method": {"name": "r²SCAN+rVV10", "program": "The DFT code and BoltzTraP2 26.3.1", "known_error": "In our tests on 28 metals, its plasma frequencies missed the measured ones by 13% in the median and were mostly too high, most of all in the magnets Fe and FeSn, at 1.7 and 2.6 times the measured."}, "notes": ["BoltzTraP2 interpolated the bands from 156 irreducible k-points. The sums over the Fermi surface are at 300 K, without spin–orbit coupling. The plasma frequency is Drude's, unscreened. All electrons are taken to have one mean free path λ, which isn't calculated. Correlations that make electrons heavier are left out.", "These are the figures of the magnetic order that is given, and can change much with that order."], "caution": "The crystal's structure or ground state is in some doubt; see the notes after the results.", "structure": {"cell": {"a": 4.239, "c": 7.006}, "sites": [["La", "2g", 0, 0, 0.2548], ["Mg", "1c", 0.5, 0.5, 0], ["Bi", "1d", 0.5, 0.5, 0.5]], "relaxed_in": "r²SCAN+rVV10", "starting_structure": "a calculated one from the Alexandria database"}, "values": {"plasma_frequency_eV": 2.56, "rms_fermi_velocity_1e5_m_per_s": 6.06, "resistivity_times_mean_free_path_1e-16_ohm_m2": 49.2, "lowest_plasma_frequency_eV": 2.0, "highest_plasma_frequency_eV": 3.43, "resistivity_times_mean_free_path_along_best_axis_1e-16_ohm_m2": 28.0, "resistivity_times_mean_free_path_along_worst_axis_1e-16_ohm_m2": 79.4}, "ground_state": {"method": "r²SCAN+rVV10", "program": "dft", "energy_above_hull_meV_per_atom": 82, "magnetic_order": "antiferromagnetic", "kind_of_order_is_decided_in_this_method": false}, "notes_on_the_results": {"notes": ["The plasma frequency is 2.00 eV in the ab plane and 3.43 along c, with a root mean square of 2.56. On their own k-mesh, these sums have 0.22 states per eV and atom at the Fermi level.", "The resistivity times λ is 79.4 × 10⁻¹⁶ Ω m² in the ab plane and 28.0 along c, with a harmonic mean of 49.2.", "The remaining notes are on the crystal's structure and ground state.", "The magnetic order is undecided, since the lowest states are too close to rank with confidence. DFT often gives a metal weak moments that the real one lacks, so this one's may not be real."]}, "run_times": {"this_property": ["r²SCAN+rVV10 single point with band energies, 3 runs (8 atoms, 864 k-points, spin-polarised): from 31 s (bands at 60 k-points) to 66 s (bands at 156 k-points) on 16 vCPUs, summing to 2.4 min.", "BoltzTraP2, band interpolation and Boltzmann transport, 2 runs (8 atoms): 5 s (10 bands, 60 irreducible k-points) and 5 s (12 bands, 156 irreducible k-points) on 4 vCPUs (Intel Xeon).", "Together these used 39 vCPU-minutes."]}}